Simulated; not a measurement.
{"formula": "NaMnPaS4", "space_group": "Imma", "property": "band gap", "method": {"name": "HSE06, without phonons or spin–orbit coupling, but for the values that name the coupling", "program": "dft", "known_error": "In our tests on eight chalcogenides of divalent manganese, HSE06 missed the measured gap by 0.3 eV on average, and was about 1 eV too narrow in the one oxide."}, "notes": ["Whether the gap is direct is judged in the zone of the magnetic cell, which is twice as large as the crystal's primitive cell and folds its bands.", "That is with the moments along c, and is only an estimate, since a magnet's band edges may be other states in the two methods.", "The remaining notes are on the crystal's structure and ground state.", "Few compounds of Pa have been made, so a missing competing phase is likelier than usual.", "r²SCAN can choose the wrong magnetic order, or give one to a crystal that really has none."], "values": {"band_gap_eV": 2.21, "gap_type": "direct", "least_direct_gap_eV": 2.21, "band_gap_with_spin_orbit_eV": 1.98}, "structure": {"cell": {"a": 7.739, "b": 8.389, "c": 10.373}, "sites": [["Na", "4e", 0, 0.25, 0.6612], ["Mn", "4c", 0.25, 0.25, 0.25], ["Pa", "4a", 0, 0, 0], ["S", "8h", 0, 0.0477, 0.2472], ["S", "8i", 0.2186, 0.25, 0.9938]], "relaxed_in": "r²SCAN", "starting_structure": "a calculated one from the Alexandria database"}, "ground_state": {"method": "r²SCAN", "program": "dft", "energy_above_hull_meV_per_atom": 43, "band_gap_eV": 1.11, "band_gap_with_spin_orbit_eV": 0.87, "magnetic_order": "antiferromagnetic"}, "notes_on_the_results": {"notes": ["The gap with spin–orbit coupling is HSE06's, less the 0.23 eV that the coupling takes from the gap in r²SCAN on this structure."]}, "run_times": {"this_property": ["HSE06 single point with band energies (28 atoms, 18 k-points, bands at 8 k-points, spin-polarised): 15 min on 32 vCPUs (Intel Xeon)."]}}